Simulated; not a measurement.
{"formula": "TaSbO4", "space_group": "Pnna", "property": "lattice thermal conductivity", "of": {"temperature_K": 300}, "method": {"name": "harmonic phonons by finite displacements in r²SCAN", "program": "Our DFT code for the forces and phonopy 4.13 for the interpolation, with our own scripts for the force constants and sums", "known_error": "In our tests of r²SCAN, 11 of 136 crystals with a measured structure had an imaginary mode, and in 7 crystals whose lowest mode was at 20i to 73i cm⁻¹, VASP's lay within 9 cm⁻¹ of it."}, "notes": ["The values leave out spin–orbit coupling.", "The remaining notes are on the crystal's structure and ground state.", "In a wide-gap oxide of Ti, V, Nb, Ta, Mo or W, the gap in r²SCAN is typically 0 to 15% below the measured edge of absorption, by our tests."], "caution": "Some of these results are doubtful; see the notes after them.", "values": {"conductivity_W_per_m_K": null}, "structure": {"cell": {"a": 5.56, "b": 11.887, "c": 4.97}, "sites": [["Ta", "4d", 0.1236, 0.25, 0.25], ["Sb", "4c", 0.25, 0, 0.6958], ["O", "8e", 0.0808, 0.0948, 0.4165], ["O", "8e", 0.1513, 0.6991, 0.5075]], "relaxed_in": "r²SCAN", "starting_structure": "a calculated one from the Materials Project"}, "ground_state": {"method": "r²SCAN", "program": "our DFT code", "energy_above_hull_meV_per_atom": 0, "magnetic_order": "none"}, "notes_on_the_results": {"notes": ["No conductivity was calculated, since the Boltzmann equation needs every phonon to be real.", "There are imaginary modes at 1 of the 8 wavevectors that were calculated. The lowest calculated mode is 36i cm⁻¹ at Γ. It has 48% of its kinetic energy on Sb and 46% on O. O moves furthest. So the crystal would distort at 0 K, unless zero-point motion prevents it. Heat can make such a structure stable, which harmonic phonons can't show."]}, "run_times": {"this_property": ["Our DFT code, r²SCAN single point (24 atoms, 64 k-points): 25 s on 4 vCPUs (AMD EPYC).", "Our DFT code, r²SCAN single point, 87 runs: from 12 s (24 atoms, 64 k-points) to 55 s (48 atoms, 32 k-points) on 16 vCPUs, summing to 41 min.", "Our DFT code, r²SCAN DFPT permittivity and Born charges with their ground state (24 atoms, 24 k-points, further k-points of its own for the field's response): 19 s on 16 vCPUs (AMD EPYC).", "phonopy, phonon spectrum and thermal properties from given force constants (24 atoms): 4 s on 4 vCPUs (AMD EPYC).", "phonopy, phonon density of states from given force constants (24 atoms): 2 s on 4 vCPUs (AMD EPYC).", "Together these used 11 vCPU-hours."]}}